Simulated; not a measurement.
{"material": "amorphous SiO₂/largely crystalline HfO₂ with an oxide layer of 75% P and 25% Pr", "family": "dipole layers between amorphous silica and largely crystalline hafnia", "design": {"dopant": "P", "codopant": "Pr", "share": 25}, "added_cations_1e14_per_cm2": {"P": 5.44, "Pr": 1.81}, "method": "Learned potentials made this structure. NEP89 quenched the two films, and PET-MAD relaxed them, and then, with every mass set to 25 u, melted the middle of the stack at 5000 K, held it at 3200 K for 4.5 ps, cooled it to 1400 K in 9 ps and then to 100 K, and relaxed it. r²SCAN in our DFT code at 500 eV (PAW, Γ point, dipole correction) then relaxed it for up to 12 steps, towards 0.12 eV/Å. Atoms tagged 0 stayed where the potentials put them, and those tagged 2 moved as one body. The undoped stacks' and crystalline oxides' values were calculated beforehand in our DFT code, with the same PAW files. A threshold shift is the vacuum step of a blank, which is the same stack with a layer of HfO₂, less this stack's. The learned potential is poor for open 4f shells, so it melted La in place of Pr, and only the DFT relaxation tells the two apart. There Pr is trivalent, with its 4f electrons held in the core, so their levels are left out of the gap. In trials with P alone, no chain of bonds joined the silica to the hafnia in 3 of 16 cells. The shift of such a cell is that of two separate faces with the oxide between them, and not of a bonded gate stack.", "check_against_measurements": "This method missed its check: for six elements, differences between mean shifts were 0.32 V off, where 0.25 was allowed and predicting no change gives 0.44. That supports a large change's direction, and not its size. The other quantities are unchecked. No measured shift was compared for P. No measured shift was compared for Pr.", "limits": "There is no silicon channel, gate metal or fixed charge, and the layer was put at the interface by hand. The potentials have no explicit long-range electrostatics. PET-MAD's energies favour large dipoles more than r²SCAN's do, so it probably exaggerates differences between layers. The slab's free faces can set its gap. The melt's height is fixed by an assumed volume for each oxide, which the added thickness mostly repeats.", "note": "This is one small glass. Its step scatters from glass to glass by 0.6 to 1.2 V, depending on the layer, so only the mean of many is a prediction. A state's shares are as our DFT code divides it among the atoms, and another division would give other shares.", "caution": "Some of these results are doubtful; see the notes after them.", "zero_of_the_shifts": "The blank only adds HfO₂ to HfO₂, which should shift nothing, yet its vacuum step lies 0.26 ± 0.05 V from that of the stack with no layer, for an unknown cause. So the zero of these shifts is unsure by about that much, and those from the blank were mostly more negative than the measured ones.", "threshold_shift_of_all_cells_V": {"mean": -0.481, "standard_error": 0.098, "cells": 127, "mean_from_the_stack_with_no_layer": -0.208}, "r2SCAN": {"vacuum_step_hafnia_less_silica_eV": -0.642, "slab_gap_eV": 4.117, "highest_filled_state_shares": {"Si": 0.0, "O": 0.93, "Hf": 0.07, "P": 0.0, "Pr": 0.0}, "lowest_empty_state_shares": {"Si": 0.0, "O": 0.39, "Hf": 0.61, "P": 0.0, "Pr": 0.0}, "threshold_shift_V": -1.271, "largest_force_left_eV_per_angstrom": 0.439, "dopants": {"P": {"effective_coordination_number": 3.9, "oxygen_bond_angstrom": 1.538, "share_of_its_oxygens_on_Si": 0.26, "share_of_its_oxygens_on_Hf": 0.43}, "Pr": {"effective_coordination_number": 5.14, "oxygen_bond_angstrom": 2.415, "share_of_its_oxygens_on_Si": 0.5, "share_of_its_oxygens_on_Hf": 0.2}}, "Si_O_Si_bridges": 43, "oxygens_on_one_Si": 10, "O_O_bonds": 0}, "structure_from_the_learned_potentials": {"cell_angstrom": [10.5, 10.5, 30.0], "elements": "Si Si O O O O Si Si O Si Si Si O O Si O O O O O Si Si Si O Si Si O O Si Si O Si O O O O O Si Si O O O O O O O O O O O Si O Si O O O Si O O O Si O O O O O O O O Si Si O O O O O O O O Hf Hf O Hf Hf O O Hf O O Hf Hf O O O Hf O O O O O O O Hf O O Hf Hf Hf Hf O O Hf Hf O O O Hf Hf O O O O O O Hf O O Hf Hf O O O O Hf O O Hf O O O Hf O Hf O O O O P O O O O O P P Pr O O O O O O O P O P O P O Pr", "tags": "01010001011101111101010101100000111011110001101110110101101000011001101012222211222222211221121212121111111222211221222111212212121221111122111111111111111111111111111111", "positions_angstrom": [[0.085, 1.847, 6.194], [1.073, 8.15, 9.181], [5.733, 1.923, 8.857], [1.681, 4.098, 10.436], [9.48, 2.924, 5.563], [9.494, 8.159, 6.134], [8.336, 3.964, 6.19], [1.265, 10.369, 11.351], [6.788, 7.422, 5.904], [3.199, 4.262, 10.92], [6.8, 2.295, 9.984], [1.837, 3.689, 13.269], [6.843, 3.628, 5.615], [8.605, 7.647, 15.697], [3.811, 9.397, 12.873], [3.63, 5.798, 10.911], [2.781, 6.538, 14.668], [6.218, 1.664, 11.353], [8.656, 5.58, 6.086], [0.241, 6.187, 15.045], [0.212, 9.227, 6.485], [0.738, 2.853, 10.849], [4.4, 2.756, 8.462], [7.744, 4.599, 12.664], [8.275, 7.118, 6.566], [8.882, 7.155, 9.653], [1.489, 9.088, 10.41], [4.267, 8.167, 5.123], [3.259, 9.254, 5.873], [3.869, 7.798, 8.241], [1.657, 8.867, 5.762], [5.261, 3.991, 5.876], [6.97, 1.404, 13.91], [8.428, 5.809, 10.36], [1.939, 3.161, 14.803], [4.216, 2.88, 5.251], [2.567, 10.262, 12.34], [6.493, 0.684, 12.577], [9.554, 6.416, 16.171], [3.956, 3.331, 9.876], [1.594, 2.156, 5.645], [10.28, 0.24, 5.998], [2.362, 7.375, 8.669], [4.78, 7.815, 9.584], [1.292, 1.332, 10.596], [8.092, 7.309, 8.186], [8.215, 1.725, 9.396], [3.23, 3.617, 12.439], [6.78, 3.891, 10.281], [3.715, 9.208, 7.444], [7.265, 5.113, 11.237], [8.796, 8.336, 10.792], [5.203, 6.975, 5.802], [8.506, 5.167, 16.144], [8.313, 3.641, 7.77], [7.549, 10.14, 11.979], [8.932, 9.342, 12.06], [0.012, 2.103, 7.796], [10.47, 7.007, 9.391], [4.516, 6.73, 7.242], [3.172, 1.799, 5.922], [5.078, 5.465, 5.176], [3.427, 1.845, 7.533], [0.619, 2.933, 12.489], [9.946, 3.315, 10.028], [3.462, 0.288, 5.366], [4.916, 3.97, 7.489], [6.806, 3.01, 16.481], [5.097, 10.404, 13.062], [9.313, 2.744, 8.664], [4.724, 6.989, 10.982], [0.502, 9.185, 8.104], [0.287, 4.417, 19.09], [4.331, 4.303, 23.064], [1.854, 2.547, 24.822], [4.663, 6.052, 24.876], [9.913, 2.545, 24.877], [1.855, 6.05, 24.823], [5.337, 8.074, 19.648], [9.538, 5.868, 19.306], [3.22, 9.549, 23.349], [7.103, 9.551, 24.821], [5.808, 7.798, 24.451], [0.557, 4.295, 24.452], [4.331, 0.8, 23.065], [1.803, 7.8, 22.863], [0.556, 7.796, 24.45], [9.17, 8.233, 19.604], [8.316, 5.976, 21.132], [0.559, 0.796, 24.452], [8.471, 9.548, 23.349], [10.194, 6.66, 17.583], [3.092, 4.385, 19.403], [9.583, 0.797, 23.064], [4.19, 2.659, 19.482], [7.054, 7.796, 22.864], [0.35, 9.718, 18.369], [1.854, 9.548, 24.822], [2.923, 0.986, 19.298], [7.105, 6.051, 24.823], [5.633, 0.316, 19.449], [0.499, 2.488, 20.811], [6.962, 4.234, 20.726], [5.546, 4.53, 19.048], [4.603, 2.391, 17.466], [1.713, 7.818, 20.795], [1.446, 4.263, 20.631], [3.22, 6.052, 23.349], [5.806, 0.798, 24.451], [4.662, 9.549, 24.876], [7.101, 2.548, 24.821], [4.03, 9.637, 19.212], [1.48, 10.142, 16.742], [9.914, 6.046, 24.874], [1.803, 4.299, 22.866], [1.391, 5.254, 13.169], [8.47, 2.546, 23.35], [8.471, 6.047, 23.349], [4.66, 2.552, 24.877], [7.635, 9.497, 21.285], [5.774, 6.011, 21.054], [2.865, 7.742, 19.173], [9.581, 4.294, 23.065], [5.752, 2.558, 20.707], [3.221, 2.551, 23.349], [7.053, 0.798, 22.865], [3.017, 2.561, 21.252], [5.806, 4.3, 24.453], [6.963, 5.04, 17.6], [7.051, 4.3, 22.866], [7.396, 6.659, 18.636], [1.803, 0.801, 22.864], [9.582, 7.798, 23.062], [7.108, 7.632, 20.581], [2.995, 9.558, 21.127], [3.009, 6.198, 21.25], [7.178, 0.876, 20.698], [7.508, 9.808, 15.489], [4.332, 7.801, 23.062], [9.913, 9.546, 24.876], [1.64, 0.984, 20.839], [8.128, 4.241, 19.018], [4.301, 6.174, 19.71], [3.496, 10.053, 17.25], [5.126, 4.728, 16.427], [4.231, 8.074, 12.083], [1.232, 1.771, 16.93], [5.243, 3.21, 16.308], [8.929, 8.784, 13.609], [1.957, 8.257, 16.126], [10.057, 9.698, 15.718], [3.687, 8.956, 14.476], [4.788, 2.502, 15.05], [1.313, 6.562, 13.984], [1.078, 1.965, 15.418], [5.359, 0.252, 15.677], [0.479, 6.266, 20.743], [4.459, 7.511, 16.352], [1.705, 0.646, 14.901], [0.331, 9.675, 20.759], [8.873, 0.303, 19.479], [8.177, 2.568, 21.259], [1.106, 7.77, 13.194], [9.821, 9.617, 19.524], [10.151, 2.243, 15.013], [3.279, 7.798, 15.528], [10.27, 10.254, 11.972], [8.801, 9.094, 15.152], [6.114, 6.29, 11.373], [8.195, 3.306, 14.429]]}, "structure_after_r2SCAN": {"cell_angstrom": [10.5, 10.5, 30.0], "elements": "Si Si O O O O Si Si O Si Si Si O O Si O O O O O Si Si Si O Si Si O O Si Si O Si O O O O O Si Si O O O O O O O O O O O Si O Si O O O Si O O O Si O O O O O O O O Si Si O O O O O O O O Hf Hf O Hf Hf O O Hf O O Hf Hf O O O Hf O O O O O O O Hf O O Hf Hf Hf Hf O O Hf Hf O O O Hf Hf O O O O O O Hf O O Hf Hf O O O O Hf O O Hf O O O Hf O Hf O O O O P O O O O O P P Pr O O O O O O O P O P O P O Pr", "tags": "01010001011101111101010101100000111011110001101110110101101000011001101012222211222222211221121212121111111222211221222111212212121221111122111111111111111111111111111111", "positions_angstrom": [[0.085, 1.847, 6.194], [1.078, 8.161, 9.192], [5.733, 1.923, 8.857], [1.709, 4.119, 10.34], [9.48, 2.924, 5.563], [9.494, 8.159, 6.134], [8.336, 3.964, 6.19], [1.235, 10.4, 11.342], [6.788, 7.422, 5.904], [3.206, 4.323, 10.87], [6.77, 2.394, 9.991], [1.797, 3.838, 13.204], [6.843, 3.628, 5.615], [8.508, 7.592, 15.171], [3.778, 9.425, 12.9], [3.616, 5.863, 10.819], [2.614, 6.695, 14.674], [6.12, 1.926, 11.414], [8.656, 5.58, 6.086], [0.185, 6.071, 15.119], [0.212, 9.227, 6.485], [0.777, 2.88, 10.796], [4.4, 2.756, 8.462], [7.604, 4.605, 12.647], [8.275, 7.118, 6.566], [8.873, 7.195, 9.65], [1.494, 9.107, 10.418], [4.267, 8.167, 5.123], [3.259, 9.254, 5.873], [3.869, 7.798, 8.241], [1.657, 8.867, 5.762], [5.261, 3.991, 5.876], [6.966, 1.35, 13.892], [8.439, 5.892, 10.442], [1.823, 3.358, 14.754], [4.216, 2.88, 5.251], [2.475, 10.235, 12.416], [6.419, 0.793, 12.503], [9.373, 6.514, 16.026], [3.987, 3.356, 9.876], [1.594, 2.156, 5.645], [10.28, 0.24, 5.998], [2.362, 7.375, 8.669], [4.768, 7.893, 9.584], [1.347, 1.355, 10.576], [8.092, 7.309, 8.186], [8.192, 1.783, 9.444], [3.215, 3.77, 12.418], [6.775, 4.008, 10.172], [3.715, 9.208, 7.444], [7.221, 5.175, 11.219], [8.715, 8.467, 10.656], [5.203, 6.975, 5.802], [8.284, 5.308, 16.129], [8.313, 3.641, 7.77], [7.422, 10.362, 11.651], [8.789, 9.542, 11.857], [0.012, 2.103, 7.796], [10.465, 7.032, 9.423], [4.516, 6.73, 7.242], [3.172, 1.799, 5.922], [5.078, 5.465, 5.176], [3.427, 1.845, 7.533], [0.656, 3.004, 12.416], [9.971, 3.338, 9.998], [3.462, 0.288, 5.366], [4.916, 3.97, 7.489], [6.422, 2.994, 16.619], [5.04, 10.47, 13.013], [9.313, 2.744, 8.664], [4.699, 7.052, 10.972], [0.502, 9.185, 8.104], [-0.172, 4.979, 18.92], [3.89, 4.943, 22.834], [1.413, 3.188, 24.591], [4.222, 6.693, 24.645], [9.472, 3.185, 24.646], [1.414, 6.69, 24.592], [4.927, 8.709, 19.42], [9.11, 6.453, 19.135], [2.78, 10.19, 23.118], [6.662, 10.191, 24.59], [5.367, 8.439, 24.22], [0.116, 4.935, 24.221], [3.89, 1.441, 22.834], [1.362, 8.44, 22.633], [0.115, 8.436, 24.22], [8.719, 8.828, 19.388], [7.861, 6.608, 20.917], [0.118, 1.436, 24.221], [8.03, 10.188, 23.118], [9.81, 7.162, 17.393], [2.631, 5.051, 19.162], [9.142, 1.437, 22.833], [3.72, 3.334, 19.194], [6.612, 8.436, 22.633], [-0.031, 10.2, 18.166], [1.413, 10.188, 24.591], [2.543, 1.597, 19.079], [6.664, 6.691, 24.593], [5.29, 0.904, 19.106], [0.071, 3.099, 20.653], [6.486, 4.84, 20.518], [5.078, 5.144, 18.712], [3.948, 3.115, 17.162], [1.288, 8.445, 20.573], [1.025, 4.884, 20.435], [2.779, 6.692, 23.119], [5.365, 1.439, 24.221], [4.222, 10.189, 24.645], [6.66, 3.188, 24.59], [3.632, 10.28, 19.006], [1.12, 10.391, 16.51], [9.473, 6.686, 24.643], [1.362, 4.939, 22.635], [1.333, 5.399, 13.088], [8.029, 3.186, 23.119], [8.03, 6.687, 23.118], [4.22, 3.192, 24.646], [7.192, 10.134, 21.034], [5.324, 6.619, 20.751], [2.423, 8.406, 18.945], [9.14, 4.935, 22.834], [5.304, 3.163, 20.392], [2.78, 3.191, 23.118], [6.612, 1.438, 22.634], [2.58, 3.218, 20.998], [5.365, 4.94, 24.222], [6.582, 5.579, 17.407], [6.61, 4.94, 22.635], [6.984, 7.233, 18.352], [1.362, 1.441, 22.633], [9.141, 8.438, 22.831], [6.675, 8.258, 20.345], [2.562, 10.188, 20.915], [2.603, 6.862, 21.001], [6.771, 1.497, 20.416], [7.224, 9.66, 15.484], [3.891, 8.441, 22.832], [9.472, 10.186, 24.645], [1.218, 1.607, 20.605], [7.688, 4.834, 18.871], [3.854, 6.837, 19.395], [3.194, 10.459, 17.018], [5.218, 4.957, 15.824], [4.18, 8.1, 12.104], [0.903, 2.02, 16.789], [5.006, 3.451, 16.097], [8.597, 9.106, 13.406], [1.725, 8.505, 15.992], [9.756, 9.785, 15.568], [3.719, 8.994, 14.534], [4.723, 2.607, 14.861], [1.132, 6.621, 14.01], [0.781, 2.279, 15.296], [5.295, 0.434, 15.613], [0.056, 6.882, 20.536], [4.055, 7.546, 16.602], [1.23, 0.916, 14.706], [-0.117, 10.294, 20.546], [8.478, 0.893, 19.196], [7.72, 3.19, 21.033], [0.75, 7.842, 13.313], [9.408, 10.195, 19.293], [9.914, 2.744, 14.874], [3.061, 7.932, 15.58], [10.191, 10.356, 11.839], [8.546, 9.132, 14.96], [6.087, 6.365, 11.356], [7.785, 3.46, 14.542]]}, "notes_on_the_results": {"known_limit": "Where our DFT code holds a lanthanide's 4f shell in the core, it uses pslibrary's PAW files with an added f projector. That projector was set by agreement with VASP, so a repeat in VASP isn't wholly independent. "}, "run_times": ["melt and quench of 2 cells with the learned potential PET-MAD, 64 runs (170 atoms): 2,153 to 7,219 s each on 4 vCPUs (AMD EPYC, Intel Xeon).", "r²SCAN relaxation in our DFT code, 128 runs (170 atoms): 154 to 1,458 s each on 16 vCPUs (AMD EPYC, Intel Xeon).", "HSE06 single point in our DFT code, 4 runs (170 atoms): 589 to 889 s each on 16 vCPUs (AMD EPYC, Intel Xeon)."]}